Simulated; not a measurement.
{"step": "TiI4* → TiI3* + I*", "face": "C54-TiSi₂(111)", "about": "Part of a network of reactions for the thermal atomic layer deposition of TiSi2 on itself. The slab was cut from the crystal at rev-vdW-DF2's lattice (a = 4.805, b = 8.267, c = 8.541 Å), and is 6.9 Å thick, with its lowest 42% of atoms held and Si outermost. In rev-vdW-DF2 it had the lowest surface energy of 26 endings of 9 low-index faces that aren't polar, each in its smallest cell, at chemical potentials midway between those of the film's equilibria with its two neighbouring solids. In rev-vdW-DF2's tests of this slab with Cl, CO and an adatom, a finer k-mesh than the energies' moved an energy of adsorption by up to 0.01 eV (1.1%), a wider cell (where the site was the same) by 0.006 eV (0.5%), and more held layers by 0.04 eV (3.5%), where the percentages are of those energies' mean size. The film is taken to be this form of the crystal, though it may grow in another, or be amorphous.", "method": "Plane-wave PAW DFT in our DFT code. rev-vdW-DF2 made the structures and vibrations, from starts that learned potentials proposed, and r²SCAN+rVV10, optB88-vdW and RPBE are single points on those structures. optB88-vdW is close kin to rev-vdW-DF2, so their agreement shows little, and RPBE has no dispersion, so it binds large fragments too weakly. A star marks what is adsorbed. Each fragment is alone in its cell on a clean face, where a film that grows is crowded and rough. Energies are electronic, with no zero-point energy unless they say so. The slab is Ti24Si48, with its lowest 30 atoms held, in a cell of 1.36 nm² by 22.5 Å, with a dipole correction. Its k-mesh is 2×2 shifted for structures and 3×3 for energies, which are extrapolated from a Gaussian smearing of 0.2 eV. Each energy had a search for lower electronic states. rev-vdW-DF2's also tested for a magnet, and the other methods have spin only where it found one. Wavenumbers are with the slab held still, so by the reduced mass the stretch of a bond to one of its atoms is too low, by up to about half where that atom is much the lighter. Reactants and products are each at their lowest found, and apart, from runs that aren't among those timed here. For a metal complex that any cycle doses, a whole silane, H2, O2, O3 and N2O, that is only among the forms in which it lands from the gas. Free molecules and solids were relaxed in rev-vdW-DF2 too, in cells and meshes of their own, and each method has one cutoff for them and the slab. Atoms count as bonded within 1.22 times the sum of their covalent radii plus 0.1 Å, and hollows of different stacking aren't told apart.", "search": "The learned potential PET-MAD began 18 scans and 40 guesses with the bonds half made, and refined the lowest, which it also tried at 24 other places. Another learned potential climbed from 32 copies of the lowest tops. DFT tried 4 of the lowest paths, and a lower one may exist. Moves between sites and conformers are taken to be faster than the step. One calculator jumped between all these structures, which is the likely cause of any warning on its trajectory's energy.", "known_errors": ["Against 15 barriers of small molecules on Ru, Rh, Ir and NiAl, derived from measurements (three are those of functionals that match molecular beams, one of them RPBE), the mean absolute error was 0.41 eV (46% of the mean size) in rev-vdW-DF2, 0.50 (55%) in r²SCAN+rVV10, 0.35 (39%) in optB88-vdW and 0.16 (18%) in RPBE. On average rev-vdW-DF2 put the 7 from the gas 0.56 eV (77%) too low, the 5 splittings on the surface 0.29 eV (31%) too low and the 3 recombinations 0.28 eV (22%) too high. In rev-vdW-DF2, 29 differences between them of over 0.2 eV (0.87 on average) were 58% off, and 86% had the right sign. So rev-vdW-DF2 missed our pass mark (0.2 eV and 25%, with differences under 50% off and 85% right in sign). RPBE met it. Trends between faces are barely tested. No measured case had a halogen, a precursor or a large ligand, or was on Mo or a silicide.", "In all 26 whole reactions that were checked against tabulated enthalpies (of metal halides, carbonyls and RuO₄), all four methods put the way from the gaseous precursor to the film too far uphill, by a mean 1.6 to 1.9 eV a molecule (47% to 57% of the mean size). Their spread doesn't show this error, and how it's shared among the steps is unknown.", "A random 162 steps were searched again on PET-MAD alone, about three times as hard and from another seed. In rev-vdW-DF2 its top was over 0.1 eV lower (about 14% of a typical barrier) in 24, and that much higher in 11. Only 10 of the lower ones were converged saddles that lead to the products, and those were at most 0.5 eV lower.", "As a test of the program alone, VASP made r²SCAN+rVV10 single points on the same structures for 1099 steps of smaller fragments without spin. Its barriers differed from our DFT code's by a mean 0.004 eV (0.6% of their mean size), and by at most 0.03."], "outcome": "The top is a saddle that was converged on DFT's forces, with a negative curvature along its mode. DFT relaxations from its two sides gave the structures before and after it. Those could stop at 0.05 eV/Å, so either may be a shelf and no true minimum. The saddle's mode hardly changes the reacting Ti–I distance, so it's mainly another motion, such as a turn, a slide or an approach to the slab.", "top_above_the_reactants_eV": {"rev-vdW-DF2": 0.03, "r²SCAN+rVV10": 0.07, "optB88-vdW": 0.02, "RPBE": 0.08, "range": "0.06 eV, of values near zero (0.05 eV without RPBE)"}, "top_above_the_free_molecule_eV": {"rev-vdW-DF2": -1.47, "r²SCAN+rVV10": -1.37, "optB88-vdW": -1.42, "RPBE": 0.22, "range": "1.69 eV, 151% of their mean size (0.10 eV without RPBE)", "signs": "differ, but only by RPBE's"}, "reaction_energy_eV": {"rev-vdW-DF2": -0.67, "r²SCAN+rVV10": -0.77, "optB88-vdW": -0.58, "RPBE": -0.59, "range": "0.19 eV, 29% of their mean size (0.19 eV without RPBE)", "signs": "agree"}, "rates": {"about": "By transition-state theory, at kT/h over the highest in free energy of the top and the two sides, with no tunnelling, diffusion or count of equivalent paths. Where two fragments meet, a constant is per site, and is to be multiplied by both coverages. The adsorbate's atoms vibrate harmonically on a rigid slab, with imaginary modes and those under 50 cm⁻¹ raised to that, which understates the entropy of what is loosely bound.", "°C": [200, 300, 400], "forward": {"rev-vdW-DF2_zero_point_change_to_the_top_eV": 0.0, "rev-vdW-DF2_prefactor_over_the_top_at_300_°C_per_s": "1.6e+12", "log10_rate_constant_per_s": {"rev-vdW-DF2": [11.9, 12.0, 12.0], "r²SCAN+rVV10": [11.5, 11.7, 11.8], "optB88-vdW": [12.0, 12.1, 12.1], "RPBE": [11.4, 11.6, 11.7], "range": [0.6, 0.5, 0.4], "range_without_RPBE": [0.5, 0.4, 0.3]}}, "backward": {"rev-vdW-DF2_zero_point_change_to_the_top_eV": 0.01, "rev-vdW-DF2_prefactor_over_the_top_at_300_°C_per_s": "4.7e+11", "log10_rate_constant_per_s": {"rev-vdW-DF2": [4.2, 5.5, 6.4], "r²SCAN+rVV10": [2.7, 4.3, 5.4], "optB88-vdW": [5.3, 6.4, 7.1], "RPBE": [4.5, 5.7, 6.6], "range": [2.6, 2.1, 1.7], "range_without_RPBE": [2.6, 2.1, 1.7]}}, "from_the_gas": {"about": "Of an ideal gas that is trapped at every collision, and then either leaves or takes this step, on 15 sites a nm².", "collisions_per_site_and_s_at_10_Pa": [3400.0, 3100.0, 2900.0], "log10_chance_per_collision": {"rev-vdW-DF2": [0.0, 0.0, 0.0], "r²SCAN+rVV10": [0.0, 0.0, 0.0], "optB88-vdW": [0.0, 0.0, 0.0], "RPBE": [-8.3, -7.6, -7.2], "range": [8.3, 7.6, 7.2], "range_without_RPBE": [0.0, 0.0, 0.0]}}}, "in_rev-vdW-DF2": {"apart": {"TiI4*": "Ti to 2 Si; I to 1 Si and 1 Ti (×2); I to 1 Si", "TiI3*": "Ti to 4 Si and 2 Ti; I to 1 Ti (×2); I to 1 Si and 1 Ti", "I*": "I to 1 Si and 1 Ti"}, "along_the_path": {"before": {"eV_against_the_top_on_the_structures_mesh": -0.02, "parting_Ti1–I4_Å": 2.64, "bonded": "Ti to 2 Si; I to 1 Si and 1 Ti (×2); I to 1 Si"}, "top": {"eV_against_the_top_on_the_structures_mesh": 0.0, "parting_Ti1–I4_Å": 2.65, "bonded": "Ti to 2 Si; I to 1 Ti (×2); I to 1 Si"}, "after": {"eV_against_the_top_on_the_structures_mesh": -0.73, "parting_Ti1–I4_Å": 4.67, "bonded": "Ti to 4 Si and 2 Ti; I to 1 Ti (×2); I to 1 Si and 1 Ti (×2)"}}, "at_the_top": {"bonds_to_the_slab_Å": {"Ti1–Si(s)": [2.5, 2.7], "I2–Ti(s)": [3.0], "I3–Ti(s)": [2.94], "I5–Si(s)": [3.12]}, "own_bonds_Å": {"Ti1–I2": 2.9, "Ti1–I3": 2.94, "Ti1–I4": 2.65, "Ti1–I5": 2.81}, "bader_charge_e": -0.39, "bader_charges_e": {"Ti1": 1.36, "I2": -0.44, "I3": -0.43, "I4": -0.43, "I5": -0.45}, "work_function_eV": {"clean": 4.68, "with_it": 5.04}, "d_band_centre_of_the_bonded_atoms_when_clean_eV": 1.13, "largest_move_of_a_slab_atom_Å": 0.42, "wavenumbers_cm-1": "7 24 26 27 46 65 70 75 79 89 93 99 164 227 247", "structure_Å": "Ti1 0.00 0.00 1.56; I2 -2.85 0.07 2.08; I3 2.88 0.33 2.03; I4 0.12 -2.07 3.20; I5 -0.08 2.67 2.41; Si(s) -1.17 -1.00 -0.67; Si(s) 1.24 -1.48 -0.04; Ti(s) -3.21 0.53 -0.86; Ti(s) 2.66 0.52 -0.89; Si(s) -2.02 2.75 -0.02"}}, "notes": ["In RPBE the reactant lies above the free molecule at this structure, so that method's rates here mean little."], "doubts": ["Some of these results are doubtful; see the notes after them."], "notes_on_the_results": {"doubts": ["On a rigid slab the saddle has no imaginary mode, so its lowest one is left out of the rates."]}, "run_times": ["a search for a fragment's poses with the learned potential PET-MAD (77 atoms): 637 s on 16 vCPUs (AMD EPYC).", "a search for a step's saddles with the learned potential PET-MAD (77 atoms): 892 s on 16 vCPUs (AMD EPYC).", "rev-vdW-DF2 search for a saddle and its ends in our DFT code, with the learned potential PET-MAD choosing the steps, 2 runs (77 atoms): 1,208 to 1,954 s each on 16 vCPUs (AMD EPYC).", "rev-vdW-DF2 relaxation of a slab in our DFT code (72 atoms): 25 s on 16 vCPUs (AMD EPYC).", "rev-vdW-DF2 single point on a slab in our DFT code, with a search for lower electronic states, 3 runs (72 to 77 atoms): 15 to 235 s each on 16 vCPUs (AMD EPYC).", "r²SCAN+rVV10 single point on a slab in our DFT code, with a search for lower electronic states, 2 runs (72 to 77 atoms): 68 to 149 s each on 16 vCPUs (AMD EPYC).", "optB88-vdW single point on a slab in our DFT code, with a search for lower electronic states, 2 runs (72 to 77 atoms): 23 to 50 s each on 16 vCPUs (AMD EPYC).", "RPBE single point on a slab in our DFT code, with a search for lower electronic states, 2 runs (72 to 77 atoms): 31 to 37 s each on 16 vCPUs (AMD EPYC).", "searches for saddles and their ends with a learned potential, and not DFT (77 atoms): 25 s on one shared H100.", "rev-vdW-DF2 force constants of an adsorbate by finite differences in our DFT code (77 atoms): 704 s on 16 vCPUs (AMD EPYC)."]}